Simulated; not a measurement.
{"formula": "C18H13Br3N2O", "space_group": "P-1", "property": "orbital make-up of the electronic states", "method": {"name": "r²SCAN+rVV10, with Löwdin's projections of the states", "program": "our DFT code", "known_error": "In our tests on 61 crystals, our DFT code and VASP agreed within 0.05 eV on a centre and 1 point on a share nine times in ten, but another choice of orbitals often changes a share by 10 to 60% of itself, and typically moves a centre by 0.1 eV, or by 0.3 for an early metal's d and 0.7 for a metal's p."}, "notes": ["Our DFT code projects the states on free atoms' orbitals, made orthogonal by Löwdin's method, and our own script averages over energy, so counts and shares are approximate.", "A shell's centre is the mean energy of the middle 80% of its filled states, over all its element's atoms, and its marks are the means around their 10% and 90% points. Its count includes its share of the bonds, so a formally empty shell has one too.", "Energies are from the valence-band top, and states are counted down to −12 eV. A shell may have gaps between its marks, so its centre is a mean and needn't be a level. Weight in a distant band can pull a mark far out, and the centre too.", "The shares of the highest filled and the lowest empty state are means over any states that are degenerate with them. Those within 0.3 eV can differ, since a flatter band nearby can outweigh that state.", "The rest of the states lies in shells that aren't named, such as most elements' outer s, or in no orbital, as between the atoms.", "These states are calculated without spin–orbit coupling, which would split Br 4p.", "The remaining notes are on the crystal's structure and ground state.", "In a crystal of molecules, the gap in r²SCAN+rVV10 was typically 35 to 45% narrower than by G₀W₀ in our tests."], "caution": "Some of these results are doubtful; see the notes after them.", "values": {"filled_shells": {"C 2p": {"electrons_per_atom": 2.7, "centre_eV": -5.2, "lower_mark_eV": -9.6, "upper_mark_eV": -1.4}, "H 1s": {"electrons_per_atom": 0.7, "centre_eV": -6.02, "lower_mark_eV": -10.0, "upper_mark_eV": -3.0}, "O 2p": {"electrons_per_atom": 4.6, "centre_eV": -3.49, "lower_mark_eV": -6.6, "upper_mark_eV": -0.7}, "N 2p": {"electrons_per_atom": 3.4, "centre_eV": -4.75, "lower_mark_eV": -10.3, "upper_mark_eV": -1.0}, "Br 4p": {"electrons_per_atom": 5.1, "centre_eV": -2.21, "lower_mark_eV": -5.2, "upper_mark_eV": -1.2}}, "shares_within_0.3_eV_of_the_valence_band_top_percent": {"C 2p": 83, "N 2p": 8, "O 2p": 5, "Br 4p": 3, "the rest": 1}, "shares_within_0.3_eV_of_the_conduction_band_bottom_percent": {"C 2p": 52, "N 2p": 32, "O 2p": 9, "Br 4p": 2, "the rest": 5}, "shares_of_the_highest_filled_state_percent": {"C 2p": 86, "N 2p": 7, "O 2p": 3, "Br 4p": 3, "the rest": 1}, "shares_of_the_lowest_empty_state_percent": {"C 2p": 53, "N 2p": 32, "O 2p": 9, "Br 4p": 1, "H 1s": 1, "the rest": 5}}, "structure": {"cell": {"a": 8.115, "b": 10.159, "c": 10.713, "alpha": 74.7, "beta": 87.7, "gamma": 81.39}, "sites": [["C", "2i", 0.0114, 0.2853, 0.2119], ["C", "2i", 0.0218, 0.791, 0.5511], ["C", "2i", 0.0512, 0.845, 0.1291], ["C", "2i", 0.0743, 0.6012, 0.1457], ["C", "2i", 0.0746, 0.7735, 0.6854], ["C", "2i", 0.089, 0.3994, 0.8137], ["C", "2i", 0.1186, 0.1509, 0.8343], ["C", "2i", 0.1461, 0.7246, 0.1195], ["C", "2i", 0.158, 0.2256, 0.4623], ["C", "2i", 0.173, 0.3404, 0.2189], ["C", "2i", 0.1883, 0.2767, 0.8023], ["C", "2i", 0.2055, 0.3453, 0.3575], ["C", "2i", 0.2215, 0.0275, 0.8282], ["C", "2i", 0.2906, 0.474, 0.0356], ["C", "2i", 0.3571, 0.2747, 0.7627], ["C", "2i", 0.3641, 0.3257, 0.0676], ["C", "2i", 0.3855, 0.0281, 0.791], ["C", "2i", 0.4533, 0.1529, 0.7574], ["H", "2i", 0.0322, 0.7031, 0.8854], ["H", "2i", 0.0527, 0.885, 0.4848], ["H", "2i", 0.1067, 0.9393, 0.1091], ["H", "2i", 0.1274, 0.4373, 0.3728], ["H", "2i", 0.1451, 0.493, 0.7926], ["H", "2i", 0.1681, 0.9322, 0.8541], ["H", "2i", 0.1838, 0.2371, 0.5575], ["H", "2i", 0.1917, 0.8077, 0.698], ["H", "2i", 0.2761, 0.7224, 0.0924], ["H", "2i", 0.4089, 0.3709, 0.7368], ["H", "2i", 0.4177, 0.8476, 0.2737], ["H", "2i", 0.4641, 0.9338, 0.7853], ["H", "2i", 0.4606, 0.2839, 0.0102], ["O", "2i", 0.3228, 0.5685, 0.9454], ["N", "2i", 0.1726, 0.4794, 0.1306], ["N", "2i", 0.3027, 0.2522, 0.1686], ["Br", "2i", 0.1705, 0.6471, 0.4829], ["Br", "2i", 0.2934, 0.0485, 0.4581], ["Br", "2i", 0.4326, 0.3767, 0.3803]], "relaxed_in": "r²SCAN+rVV10", "starting_structure": "a measured one from the Crystallography Open Database"}, "ground_state": {"method": "r²SCAN+rVV10", "program": "our DFT code", "energy_above_hull_meV_per_atom": 307, "magnetic_order": "none"}, "notes_on_the_results": {"notes": ["What a shell has below the lowest energy that is counted, as in the 2s bands of N, O and F, is left out, so its count can be short. That limit may run through a band here, so the marks and centres of H 1s and N 2p may depend on it.", "The remaining notes are on the crystal's structure and ground state.", "Its volume ends 5% smaller than in the measured structure from which it began. The calculation leaves out thermal and zero-point expansion."]}, "run_times": {"this_property": ["Our DFT code, r²SCAN+rVV10 single point with density of states (74 atoms, 3×3×3 k-mesh, 252-point k-mesh for the density of states): 4.8 min on 16 vCPUs (Intel Xeon)."]}}